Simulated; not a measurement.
{"formula": "Gd2Mg3Ni2", "space_group": "Cmmm", "property": "plasma frequency and Fermi velocity", "method": {"name": "r²SCAN", "program": "The DFT code and BoltzTraP2 26.3.1", "known_error": "In our tests on 28 metals, its plasma frequencies missed the measured ones by 13% in the median and were mostly too high, most of all in the magnets Fe and FeSn, at 1.7 and 2.6 times the measured."}, "notes": ["BoltzTraP2 interpolated the bands from 2248 irreducible k-points. The sums over the Fermi surface are at 300 K, without spin–orbit coupling. The plasma frequency is Drude's, unscreened. All electrons are taken to have one mean free path λ, which isn't calculated. Correlations that make electrons heavier are left out.", "These are the figures of the magnetic order that is given, and can change much with that order.", "The remaining notes are on the crystal's structure and ground state.", "r²SCAN can choose the wrong magnetic order in a metal."], "structure": {"cell": {"a": 3.888, "b": 21.239, "c": 3.689}, "sites": [["Gd", "4i", 0, 0.1768, 0], ["Mg", "2a", 0, 0, 0], ["Mg", "4j", 0, 0.4202, 0.5], ["Ni", "4j", 0, 0.2867, 0.5]], "relaxed_in": "r²SCAN", "starting_structure": "a calculated one from the Open Quantum Materials Database"}, "values": {"plasma_frequency_eV": 3.47, "rms_fermi_velocity_1e5_m_per_s": 4.18, "resistivity_times_mean_free_path_1e-16_ohm_m2": 18.7, "lowest_plasma_frequency_eV": 2.66, "highest_plasma_frequency_eV": 3.87, "resistivity_times_mean_free_path_along_best_axis_1e-16_ohm_m2": 15.5, "resistivity_times_mean_free_path_along_worst_axis_1e-16_ohm_m2": 26.0}, "ground_state": {"method": "r²SCAN", "program": "dft", "energy_above_hull_meV_per_atom": 5, "magnetic_order": "antiferromagnetic"}, "notes_on_the_results": {"notes": ["The plasma frequency is 3.87 eV along a, 3.75 along c and 2.66 along b, with a root mean square of 3.47. On their own k-mesh, these sums have 0.57 states per eV and atom at the Fermi level.", "The resistivity times λ is 15.5 × 10⁻¹⁶ Ω m² along a, 17.5 along c and 26.0 along b, with a harmonic mean of 18.7."]}, "run_times": {"this_property": ["r²SCAN single point with band energies, 16 runs (14 atoms, 320 k-points, spin-polarised): from 36 s (bands at 62 k-points) to 85 s (bands at 320 k-points) on 16 vCPUs (AMD EPYC), summing to 17 min.", "BoltzTraP2, band interpolation and Boltzmann transport, 5 runs (14 atoms, 18 bands): from 7 s (62 irreducible k-points) to 53 s (2,248 irreducible k-points) on 4 vCPUs (AMD EPYC), summing to 97 s.", "Together these used 4.7 vCPU-hours."]}}